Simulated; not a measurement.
{"formula": "MnNpI6", "space_group": "P-31m", "property": "Bader charges", "method": {"name": "r²SCAN+U+rVV10 (U = 1.7 eV on Mn), with Bader's analysis of the density", "program": "our DFT code", "known_error": "In our tests on over 100 crystals, our DFT code's and VASP's mean charges of an element differed by 0.01 e in the median, and by about 0.3 e at most, in perchlorates, where our DFT code's match a calculation with all the electrons."}, "notes": ["A Bader charge is not an oxidation state: in a salt it's usually smaller, and in an alloy it also counts how the atoms share the space.", "Our own script averages the atoms' charges, and gives any maximum of the density on a bond between two like atoms of a non-metal or metalloid to those atoms.", "The values leave out spin–orbit coupling.", "The remaining notes are on the crystal's structure and ground state.", "A partly filled 5f shell has several states in r²SCAN, and a calculation can end in one that is up to 0.1 eV per atom above the lowest, with another gap and another ranking of the magnetic orders.", "The ground state's moments on neptunium are the spins alone, without the orbital moments that spin–orbit coupling brings. The real moments on neptunium, and their order, may be quite different, or they may vanish.", "r²SCAN puts the filled 5f levels of neptunium too high and the empty ones too low, so the real gap may be much wider than r²SCAN's, as it was by 1.5 to 2 eV in our tests of three dioxides.", "r²SCAN+U+rVV10 can choose the wrong magnetic order, or give one to a crystal that really has none."], "structure": {"cell": {"a": 7.258, "c": 7.128}, "sites": [["Mn", "1a", 0, 0, 0], ["Np", "1b", 0, 0, 0.5], ["I", "6k", 0.3252, 0, 0.2418]], "relaxed_in": "r²SCAN+U+rVV10 (U = 1.7 eV on Mn)", "starting_structure": "a calculated one from the Alexandria database"}, "values": {"mean_charges_e": {"Mn": 1.18, "Np": 1.88, "I": -0.51}, "mean_basin_volumes_Å3": {"Mn": 13.5, "Np": 21.0, "I": 48.1}}, "ground_state": {"method": "r²SCAN+U+rVV10", "program": "our DFT code", "energy_above_hull_meV_per_atom": 15, "magnetic_order": "antiferromagnetic"}, "notes_on_the_results": {"notes": ["The remaining notes are on the crystal's structure and ground state.", "The crystal's relaxation began in space group C2/m with 8 atoms in the primitive cell, and ended within 0.03 Å of the higher symmetry of space group P-31m."]}, "run_times": {"this_property": ["Our DFT code, r²SCAN+U+rVV10 single point with Bader charges (16 atoms, 60 k-points, spin-polarised): 2.0 min on 32 vCPUs (AMD EPYC)."]}}